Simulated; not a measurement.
{"formula": "CaSbAsO6", "space_group": "P-31c", "property": "electric field gradients and quadrupole couplings", "method": {"name": "r²SCAN", "program": "dft", "known_error": "In our tests on 74 crystals, 83 quadrupole couplings of various elements lay typically 10% from the measured ones, and within 25% four times in five, though small ones can be far off."}, "notes": ["The gradients are for atoms at rest. Vzz is the tensor's principal value of largest size. A coupling is the size of eQVzz/h, for the isotope's tabulated quadrupole moment Q (Stone, IAEA, INDC(NDS)-0833, 2021).", "Spin–orbit coupling is left out, which can move the gradients at and beside Sb. In our tests it moved some heavy elements' by next to nothing, and Bi's in Bi₂Se₃ by over half.", "The remaining notes are on the crystal's structure and ground state.", "The gap in r²SCAN is typically 20 to 30% too narrow, by our tests."], "caution": "Some of these results are doubtful; see the notes after them.", "structure": {"cell": {"a": 5.058, "c": 10.092}, "sites": [["Ca", "2b", 0, 0, 0], ["Sb", "2c", "1/3", "2/3", 0.25], ["As", "2d", "2/3", "1/3", 0.25], ["O", "12i", 0.021, 0.3829, 0.6453]], "relaxed_in": "r²SCAN", "starting_structure": "a calculated one from the Alexandria database"}, "values": {"sites": {"Ca": {"Vzz_1e21_V_per_m2": -1.56, "asymmetry": 0.0, "isotope": "43Ca", "quadrupole_coupling_size_MHz": 1.54, "highest_NQR_line_MHz": 0.329}, "Sb": {"Vzz_1e21_V_per_m2": 5.86, "asymmetry": 0.0, "isotope": "121Sb", "quadrupole_coupling_size_MHz": 77.0, "highest_NQR_line_MHz": 23.1}, "As": {"Vzz_1e21_V_per_m2": 1.26, "asymmetry": 0.0, "Vzz_axis": "along c", "isotope": "75As", "quadrupole_coupling_size_MHz": 9.44, "highest_NQR_line_MHz": 4.72}, "O": {"Vzz_1e21_V_per_m2": -10.4, "asymmetry": 0.91, "isotope": "17O", "quadrupole_coupling_size_MHz": 6.42, "highest_NQR_line_MHz": 1.72}}}, "ground_state": {"method": "r²SCAN", "program": "dft", "energy_above_hull_meV_per_atom": 15, "magnetic_order": "none"}, "notes_on_the_results": {"notes": ["By Löwdin's projections, As's p orbital along the axis of Vzz holds 0.65 electrons, and the two across it 0.67 each on average. These counts move charge from anions to cations, so they compare only between sites with like neighbours, and to about 0.03 electron. In our tests an imbalance of under 0.2 electron followed the gradient poorly.", "Where the asymmetry is near 1, Vzz's sign and axis say little."]}, "run_times": {"this_property": ["r²SCAN single point with electric field gradients (18 atoms, 256 k-points): 19 s on 4 vCPUs (AMD EPYC).", "r²SCAN single point (18 atoms, 256 k-points): 25 s on 4 vCPUs (AMD EPYC).", "Together these used 2.9 vCPU-minutes."]}}